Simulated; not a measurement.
{"formula": "Sc2Sb", "space_group": "I4/mmm", "property": "magnetic ground state among collinear orders", "method": {"name": "r²SCAN", "program": "dft", "known_error": "On metals with no moment on V to Ni or in an f shell in our tests, it told rightly whether a magnet has a net moment or is an antiferromagnet in 4 of 7, gave moments to 7 of 18 that have no magnetic order, and made weak magnets' moments several times too large. Its competing phases and elements may have used any of our builds. Put on one zero, their energies agreed within 0.13 meV per atom in nine of ten, but about one magnetic run in fifty ended in another state."}, "notes": ["The moments are spins alone, and a site's is that within a sphere whose radius is about 0.4 of its atom's shortest bond.", "A label such as Sc1 counts that element's sites, in the structure's order.", "The values with spin–orbit coupling rest on a further run, with no atom moved and the spins started along c. All the others leave it out.", "The polarisation is averaged over about 0.1 eV.", "r²SCAN can give a metal moments that are too large, or that the real one lacks, and can choose the wrong order."], "caution": "Some of these results are doubtful; see the notes after them.", "values": {"magnetic_order": "ferromagnetic", "kind_of_order_is_decided_in_this_method": true, "net_moment_μB_per_formula_unit": 1.39, "magnetisation_T": 0.23, "site_moments_μB": {"Sc1": 0.57, "Sc2": 0.33, "Sb": -0.03}, "spin_polarisation_at_fermi_level_percent": 17, "with_spin_orbit": {"sizes_of_spin_moments_μB": {"Sc": {"from": 0.34, "to": 0.57}}, "net_spin_moment_μB_per_formula_unit": 1.41}, "without_it_on_the_same_k_points": {"sizes_of_spin_moments_μB": {"Sc": {"from": 0.34, "to": 0.57}}, "net_spin_moment_μB_per_formula_unit": 1.41}, "list_of_orders": [{"order": "parallel spins", "energy_meV_per_magnetic_atom": 0}, {"order": "another order (0.5 μB on only half of the Sc)", "energy_meV_per_magnetic_atom": 6.8}, {"order": "spins opposed in all of the other Sc1–Sc1 pairs at 4.23 Å (0.6 μB on only 1/4 of the Sc)", "energy_meV_per_magnetic_atom": 17.8}]}, "structure": {"cell": {"a": 4.232, "c": 15.702}, "sites": [["Sc", "4c", 0, 0.5, 0], ["Sc", "4e", 0, 0, 0.1744], ["Sb", "4e", 0, 0, 0.3615]], "relaxed_in": "r²SCAN", "starting_structure": "a calculated one from the Alexandria database"}, "ground_state": {"method": "r²SCAN", "program": "dft", "energy_above_hull_meV_per_atom": 33}, "notes_on_the_results": {"notes": ["By their coarse meshes of k-points, the list's energies can be several meV off.", "The crystal lies 33 meV per atom above another structure of this formula, a measured one (COD 8100587) in space group P4/nmm.", "This is the lowest state found from 13 collinear starts. The list's distances and energies, per Sc, are from rougher runs with fewer k-points, on the structure relaxed from parallel spins. With the full k-points, and relaxed only where that promised a gain, the best other state lies 7.3 meV per Sc higher. The list leaves out further states, from +21 up."]}}